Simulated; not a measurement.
{"formula": "Sc3RhPtGa3Ge", "space_group": "P-6", "property": "plasma frequency and Fermi velocity", "method": {"name": "r²SCAN", "program": "The DFT code and BoltzTraP2 26.3.1", "known_error": "In our tests on 28 metals, its plasma frequencies missed the measured ones by 13% in the median and were mostly too high, most of all in the magnets Fe and FeSn, at 1.7 and 2.6 times the measured."}, "notes": ["BoltzTraP2 interpolated the bands from 162 irreducible k-points. The sums over the Fermi surface are at 300 K, without spin–orbit coupling. The plasma frequency is Drude's, unscreened. All electrons are taken to have one mean free path λ, which isn't calculated. Correlations that make electrons heavier are left out."], "structure": {"cell": {"a": 6.867, "c": 3.82}, "sites": [["Sc", "3j", 0.0041, 0.4128, 0], ["Rh", "1a", 0, 0, 0], ["Pt", "1d", "1/3", "2/3", 0.5], ["Ga", "3k", 0.0112, 0.7572, 0.5], ["Ge", "1f", "2/3", "1/3", 0.5]], "relaxed_in": "r²SCAN", "starting_structure": "a calculated one from the Open Quantum Materials Database"}, "values": {"plasma_frequency_eV": 3.49, "rms_fermi_velocity_1e5_m_per_s": 4.51, "resistivity_times_mean_free_path_1e-16_ohm_m2": 18.8, "lowest_plasma_frequency_eV": 2.76, "highest_plasma_frequency_eV": 4.62, "resistivity_times_mean_free_path_along_best_axis_1e-16_ohm_m2": 10.3, "resistivity_times_mean_free_path_along_worst_axis_1e-16_ohm_m2": 31.8}, "ground_state": {"method": "r²SCAN", "program": "dft", "energy_above_hull_meV_per_atom": 0, "magnetic_order": "none"}, "notes_on_the_results": {"notes": ["The plasma frequency is 2.76 eV in the ab plane and 4.62 along c, with a root mean square of 3.49. On their own k-mesh, these sums have 0.40 states per eV and atom at the Fermi level.", "The resistivity times λ is 31.8 × 10⁻¹⁶ Ω m² in the ab plane and 10.3 along c, with a harmonic mean of 18.8."]}, "run_times": {"this_property": ["r²SCAN single point with band energies (9 atoms, 360 k-points, bands at 63 k-points): 26 s on 4 vCPUs (AMD EPYC).", "r²SCAN single point with band energies, 2 runs (9 atoms, 360 k-points): 15 s (bands at 162 k-points) and 23 s (bands at 320 k-points) on 16 vCPUs (AMD EPYC).", "BoltzTraP2, band interpolation and Boltzmann transport, 2 runs (9 atoms, 4 bands): 3 s (63 irreducible k-points) and 4 s (162 irreducible k-points) on 4 vCPUs (AMD EPYC).", "Together these used 12 vCPU-minutes."]}}